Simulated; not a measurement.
{"formula": "Cu3Ag", "space_group": "C2/m", "property": "orbital make-up of the electronic states", "method": {"name": "r²SCAN, with Löwdin's projections of the states", "program": "our DFT code", "known_error": "In our tests on 61 crystals, our DFT code and VASP agreed within 0.05 eV on a centre and 1 point on a share nine times in ten, but another choice of orbitals often changes a share by 10 to 60% of itself, and typically moves a centre by 0.1 eV, or by 0.3 for an early metal's d and 0.7 for a metal's p."}, "notes": ["Our DFT code projects the states on free atoms' orbitals, made orthogonal by Löwdin's method, and our own script averages over energy, so counts and shares are approximate.", "A shell's centre is the mean energy of the middle 80% of its filled states, over all its element's atoms, and its marks are the means around their 10% and 90% points. Its count includes its share of the bonds, so a formally empty shell has one too.", "Energies are from the Fermi level, and states are counted down to −12 eV. A shell may have gaps between its marks, so its centre is a mean and needn't be a level. Weight in a distant band can pull a mark far out, and the centre too.", "Densities of states are of both spins, and are converged to about 5%, except beside narrow peaks and in dips. Those at the Fermi level are averaged over about 0.1 eV, so beside a steep edge they take in its tail."], "caution": "Some of these results are doubtful; see the notes after them.", "structure": {"cell": {"a": 10.943, "b": 2.701, "c": 8.903, "beta": 128.02}, "sites": [["Cu", "4i", 0.0657, 0, 0.1763], ["Cu", "4i", 0.2057, 0, 0.5751], ["Cu", "4i", 0.3193, 0, 0.945], ["Ag", "4i", 0.4412, 0, 0.3108]], "relaxed_in": "r²SCAN", "starting_structure": "a calculated one from the Open Quantum Materials Database"}, "values": {"filled_shells": {"Cu 3d": {"electrons_per_atom": 9.8, "centre_eV": -2.82, "lower_mark_eV": -4.3, "upper_mark_eV": -1.8}, "Ag 4d": {"electrons_per_atom": 9.8, "centre_eV": -5.24, "lower_mark_eV": -6.5, "upper_mark_eV": -3.1}}, "states_at_the_fermi_level_per_eV_per_atom": 0.29, "mean_states_per_eV_per_atom_in_ranges_from_the_fermi_level": {"−1.5 to 0 eV": 0.32, "−0.3 to 0 eV": 0.29, "0 to 0.3 eV": 0.27, "0 to 1.5 eV": 0.26}, "shares_at_the_fermi_level_percent": {"Cu 3d": 25, "Ag 4d": 4, "the rest": 71}, "states_at_the_fermi_level_per_eV_per_atom_of_its_element": {"Cu 3d": 0.097, "Ag 4d": 0.052}}, "ground_state": {"method": "r²SCAN", "program": "our DFT code", "energy_above_hull_meV_per_atom": 88, "magnetic_order": "none"}, "notes_on_the_results": {"notes": ["Within 1.5 eV of the Fermi level the density of states, per eV and atom and averaged over about 0.1 eV, is highest (0.46) at the lower end of that range. Within 1.5 eV of the Fermi level it is lowest (0.25) at +1.20 eV.", "The rest of the states lies in shells that aren't named, such as most elements' outer s, or in no orbital, as between the atoms. At the Fermi level it is so large that the named shells are a poor description. Most metals' empty p shells aren't projected on, so their neighbours' counts and shares take in part of that weight.", "The remaining notes are on the crystal's structure and ground state.", "Another structure of this formula, one from OQMD in space group P4/nmm, lies 31 meV per atom below the crystal."]}, "run_times": {"this_property": ["Our DFT code, r²SCAN single point with density of states (8 atoms, 14×14×14 k-mesh, 25×25×25 k-mesh for the density of states): 20 min on 16 vCPUs (AMD EPYC)."]}}